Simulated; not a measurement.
{"formula": "MgCdS2", "space_group": "P4/mmm", "property": "electric field gradients and quadrupole couplings", "method": {"name": "r²SCAN", "program": "dft", "known_error": "In our tests on 74 crystals, 83 quadrupole couplings of various elements lay typically 10% from the measured ones, and within 25% four times in five, though small ones can be far off."}, "notes": ["The gradients are for atoms at rest. Vzz is the tensor's principal value of largest size. A coupling is the size of eQVzz/h, for the isotope's tabulated quadrupole moment Q (Stone, IAEA, INDC(NDS)-0833, 2021). A site's number counts its element's sites in the structure's order."], "caution": "The crystal's structure or ground state is in some doubt; see the notes after the results.", "values": {"sites": {"Mg": {"Vzz_1e21_V_per_m2": 0.03, "asymmetry": 0.0, "Vzz_axis": "along c (towards a neighbouring S)", "isotope": "25Mg", "quadrupole_coupling_size_MHz": 0.142, "highest_NQR_line_MHz": 0.043}, "Cd": {"Vzz_1e21_V_per_m2": 0.069, "asymmetry": 0.0}, "S1": {"Vzz_1e21_V_per_m2": -2.44, "asymmetry": 0.0, "isotope": "33S", "quadrupole_coupling_size_MHz": 4.09, "highest_NQR_line_MHz": 2.04}, "S2": {"Vzz_1e21_V_per_m2": 2.33, "asymmetry": 0.0, "isotope": "33S", "quadrupole_coupling_size_MHz": 3.91, "highest_NQR_line_MHz": 1.95}}}, "structure": {"cell": {"a": 3.782, "c": 5.355}, "sites": [["Mg", "1a", 0, 0, 0], ["Cd", "1d", 0.5, 0.5, 0.5], ["S", "1b", 0, 0, 0.5], ["S", "1c", 0.5, 0.5, 0]], "relaxed_in": "r²SCAN", "starting_structure": "a calculated one from the Materials Project"}, "ground_state": {"method": "r²SCAN", "program": "dft", "energy_above_hull_meV_per_atom": 69, "magnetic_order": "none"}, "notes_on_the_results": {"notes": ["The remaining notes are on the crystal's structure and ground state.", "Another structure of this formula, one built by analogy in space group P-4m2, lies 51 meV per atom below the crystal.", "At its size, the gap in r²SCAN is typically 20 to 40% too narrow, by our tests, and can be under half the real one."]}, "run_times": {"this_property": ["r²SCAN single point with electric field gradients (4 atoms, 490 k-points): 4 s on 4 vCPUs (Intel Xeon)."]}}